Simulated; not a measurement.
{"material": "PtTe₂ on c-BN(110)", "family": "contacts to nitride semiconductors", "design": {"semiconductor": "c-BN", "face": "(110)", "contact": "PtTe2"}, "name": "PtTe₂ on c-BN(110)", "semiconductor": "c-BN", "semiconductor_face": "(110)", "contact": "PtTe2", "contact_structure": "relaxed from COD 1537197", "contact_space_group": "P-3m1", "spin": "none, so any magnetic order is left out", "terminating_element": null, "segregated_element": null, "method": "Periodic cells of alternating semiconductor and contact, each with two interfaces and its own orientation of the contact, which takes the strain. The learned potential PET-MAD chose each cell's endings and arrangement. Our DFT code then relaxed all but the semiconductor's middle in r²SCAN (PAW, 480 eV). A barrier joins r²SCAN's Fermi level to the bulk's HSE06 band edges through the electrostatic potential in that middle, with spin–orbit coupling in the valence edge. It and the interface energy are means of the cell's two interfaces. The interface energy is against the bulk semiconductor and the strained contact, whose strain energy is the learned potential's, at the chemical potentials given, which are in the middle of any range that is left free, and against the pure element for any added atoms. That with no reservoir has each cell at the potentials that favour it least, of those that the two crystals allow. A relaxation has settled once its forces are under 0.12 eV/Å and the next step promises under 0.03 eV, or once they are under 0.35 eV/Å and two steps have gained under 0.03 eV.", "check_against_measurements": {"summary": "This method failed its comparison with measurements on such contacts. Against published electron barriers of 13 contacts on GaN and AlN, it was 1.16 eV off (root mean square), though studies of n-type and p-type layers differ by more than that among themselves. Within one study, the difference between two contacts was 1.00 eV off, which is worse than the 0.42 eV of predicting none. AlGaN₂, BN, most compounds and interface energies are unchecked. That comparison came before the search was made to favour stoichiometric faces, and a rerun of most of its cases was still worse than predicting none. The calculated gaps of GaN and AlN are 3.15 and 5.61 eV, against a measured 3.43 (Liu et al., MRS Proceedings) and 6.02 (Physical Review B 82, 075208, 2010). So these values are this method's, and aren't known to be a real contact's.", "properties": {}}, "notes": ["with one cell, the barrier is that of the arrangement found, and another search could give a different one", "every interface is clean and at 0 K; the search lets the outer 3 to 4 Å of each crystal mix, which for a reactive metal can take up most or all of the contact, as that may be only 11 Å thick", "the search is short and can miss the lowest arrangement, and the barriers have no image lowering or band bending", "the k-mesh is shifted to leave out the zone's centre, so states at a band's very edge aren't sampled; a negative barrier means that the Fermi level lies in the band, and its size is rough", "VASP supplied the band edges' small steps from the k-mesh to the true extrema, and the spin–orbit shift", "in choosing the cells, any more or less N than a stoichiometric face has was priced at whichever end of the semiconductor's range of chemical potentials favours it least"], "electron_barrier_eV": 2.3, "hole_barrier_eV": 3.48, "hse06_band_gap_eV": 5.78, "interface_energy_J_per_m2": 2.99, "interface_energy_with_no_reservoir_J_per_m2": 2.99, "values_are": "means over the cells", "cells_without_a_result": 0, "barrier_standard_error_eV": 0.27, "barrier_standard_error_is": "from the 0.27 eV by which such a contact's cells usually scatter", "chemical_potentials_against_the_elements_eV": {"B": -1.32, "N": -1.32, "Pt": -0.64, "Te": -0.32}, "cells": [{"contact_face": "(0001)", "contact_strains_percent": [3.1, -5.3], "area_angstrom2": 55.4, "formula": "B96N96Pt12Te24", "electron_barrier_eV": 2.3, "hole_barrier_eV": 3.48, "interface_energy_J_per_m2": 2.99, "k_mesh": [4, 4, 1], "largest_force_eV_per_angstrom": 0.076, "relaxation_settled": true, "thickest_mixed_layer_angstrom": 0.0, "contact_atoms": 36, "contact_atoms_over_3.6_angstrom_from_the_semiconductors": 28, "structure_from_the_learned_potential": {"lattice_angstrom": [[0.0, 7.227, 0.0], [-7.665, 0.0, 0.0], [-0.677, 1.398, 39.268]], "species": ["Te", "Te", "Te", "Te", "Pt", "Pt", "Pt", "Pt", "Te", "Te", "Te", "Te", "N", "N", "N", "N", "N", "N", "B", "B", "B", "B", "B", "B", "B", "N", "B", "B", "B", "N", "N", "B", "B", "N", "N", "N", "N", "N", "N", "N", "N", "N", "B", "B", "B", "B", "B", "B", "B", "B", "B", "B", "N", "N", "B", "B", "N", "N", "N", "N", "B", "N", "B", "N", "B", "B", "B", "N", "N", "N", "N", "B", "N", "N", "N", "N", "N", "N", "B", "B", "B", "B", "B", "B", "N", "N", "N", "N", "N", "N", "B", "B", "B", "B", "B", "B", "N", "N", "N", "N", "N", "N", "B", "B", "B", "B", "B", "B", "N", "N", "N", "N", "N", "N", "B", "B", "B", "B", "B", "B", "N", "N", "N", "N", "N", "N", "B", "B", "B", "B", "B", "B", "N", "N", "N", "N", "N", "N", "B", "B", "B", "B", "B", "B", "N", "N", "N", "N", "N", "N", "B", "B", "B", "B", "B", "B", "N", "N", "N", "N", "N", "B", "N", "B", "B", "B", "B", "B", "B", "B", "B", "B", "B", "B", "N", "N", "N", "N", "N", "N", "N", "N", "N", "N", "B", "B", "N", "B", "B", "N", "B", "B", "B", "B", "B", "B", "B", "B", "N", "N", "N", "N", "N", "N", "Te", "Te", "Te", "Te", "Pt", "Pt", "Pt", "Pt", "Te", "Te", "Te", "Te", "Te", "Te", "Te", "Te", "Pt", "Pt", "Pt", "Pt", "Te", "Te", "Te", "Te"], "cartesian_positions_angstrom": [[-0.293, 5.58, -15.334], [-2.22, 1.967, -15.331], [-4.137, 5.568, -15.319], [-6.04, 1.954, -15.316], [-2.215, 6.846, -13.953], [-0.299, 3.234, -13.952], [-6.05, 6.838, -13.929], [-4.129, 3.228, -13.928], [-0.312, 0.9, -12.54], [-2.2, 4.513, -12.537], [-4.121, 0.883, -12.523], [-6.057, 4.495, -12.519], [-5.116, 6.246, -9.569], [-5.122, 2.633, -9.574], [-2.564, 2.634, -9.578], [-7.672, 2.638, -9.575], [-7.669, 6.246, -9.569], [-2.559, 6.255, -9.574], [-3.842, 1.974, -9.36], [-1.286, 1.983, -9.338], [-6.393, 5.589, -9.345], [-3.835, 5.598, -9.348], [-1.284, 5.597, -9.341], [-6.398, 1.98, -9.348], [-5.118, -0.01, -8.332], [-3.838, 4.483, -8.334], [-2.562, 3.597, -8.334], [-5.116, 3.601, -8.333], [-7.673, -0.013, -8.33], [-6.397, 0.866, -8.337], [-6.393, 4.481, -8.326], [-2.561, -0.013, -8.329], [-7.67, 3.6, -8.33], [-3.839, 0.868, -8.334], [-1.284, 0.864, -8.325], [-1.285, 4.48, -8.329], [-5.116, 2.702, -7.022], [-7.672, 6.318, -7.018], [-5.119, 6.312, -7.027], [-2.561, 6.318, -7.017], [-7.671, 2.704, -7.017], [-2.559, 2.703, -7.019], [-6.394, 1.801, -6.996], [-3.837, 5.417, -6.994], [-6.396, 5.414, -6.99], [-1.281, 1.803, -6.989], [-1.283, 5.414, -6.99], [-3.835, 1.802, -6.995], [-7.67, -0.002, -5.738], [-5.114, 3.606, -5.738], [-2.558, -0.006, -5.737], [-7.67, 3.606, -5.737], [-6.392, 0.892, -5.748], [-1.281, 4.505, -5.742], [-2.559, 3.608, -5.74], [-5.111, -0.005, -5.748], [-6.394, 4.503, -5.744], [-1.285, 0.892, -5.742], [-3.833, 0.897, -5.744], [-3.838, 4.509, -5.747], [-1.28, 5.415, -4.465], [-2.556, 6.317, -4.469], [-6.391, 1.801, -4.468], [-7.67, 6.318, -4.472], [-3.833, 1.803, -4.463], [-3.832, 5.416, -4.464], [-6.392, 5.416, -4.467], [-5.113, 2.7, -4.469], [-0.005, 2.701, -4.47], [-2.555, 2.7, -4.471], [-5.112, 6.317, -4.474], [-1.278, 1.799, -4.462], [-1.278, 4.517, -3.194], [-1.278, 0.903, -3.194], [-6.387, 4.517, -3.194], [-6.387, 0.903, -3.194], [-3.832, 4.517, -3.194], [-3.832, 0.903, -3.194], [0.0, 0.0, -3.194], [0.0, 3.613, -3.194], [-5.11, 0.0, -3.194], [-5.11, 3.613, -3.194], [-2.555, 0.0, -3.194], [-2.555, 3.613, -3.194], [0.0, 6.323, -1.916], [0.0, 2.71, -1.916], [-5.11, 6.323, -1.916], [-5.11, 2.71, -1.916], [-2.555, 6.323, -1.916], [-2.555, 2.71, -1.916], [-6.387, 1.807, -1.916], [-6.387, 5.42, -1.916], [-3.832, 1.807, -1.916], [-3.832, 5.42, -1.916], [-1.278, 1.807, -1.916], [-1.278, 5.42, -1.916], [-6.387, 0.903, -0.639], [-6.387, 4.517, -0.639], [-3.832, 0.903, -0.639], [-3.832, 4.517, -0.639], [-1.278, 0.903, -0.639], [-1.278, 4.517, -0.639], [-5.11, 3.613, -0.639], [-5.11, 7.227, -0.639], [-2.555, 3.613, -0.639], [-2.555, 7.227, -0.639], [0.0, 3.613, -0.639], [0.0, 7.227, -0.639], [-5.11, 2.71, 0.639], [-5.11, 6.323, 0.639], [-2.555, 2.71, 0.639], [-2.555, 6.323, 0.639], [-7.665, 2.71, 0.639], [-7.665, 6.323, 0.639], [-3.832, 5.42, 0.639], [-3.832, 1.807, 0.639], [-1.278, 5.42, 0.639], [-1.278, 1.807, 0.639], [-6.387, 5.42, 0.639], [-6.387, 1.807, 0.639], [-3.832, 4.517, 1.916], [-3.832, 0.903, 1.916], [-1.278, 4.517, 1.916], [-1.278, 0.903, 1.916], [-6.387, 4.517, 1.916], [-6.387, 0.903, 1.916], [-2.555, 0.0, 1.916], [-2.555, 3.613, 1.916], [0.0, 0.0, 1.916], [0.0, 3.613, 1.916], [-5.11, 0.0, 1.916], [-5.11, 3.613, 1.916], [-2.555, 6.323, 3.194], [-2.555, 2.71, 3.194], [0.0, 6.323, 3.194], [0.0, 2.71, 3.194], [-5.11, 6.323, 3.194], [-5.11, 2.71, 3.194], [-1.278, 1.807, 3.194], [-1.278, 5.42, 3.194], [-6.387, 1.807, 3.194], [-6.387, 5.42, 3.194], [-3.832, 1.807, 3.194], [-3.832, 5.42, 3.194], [-6.388, 0.902, 4.474], [-1.279, 4.514, 4.474], [-3.832, 0.898, 4.471], [-6.386, 4.512, 4.471], [-3.83, 4.515, 4.473], [-1.278, 0.9, 4.471], [-7.664, 3.614, 4.465], [-5.106, 3.614, 4.462], [-2.553, -0.001, 4.465], [-2.554, 3.611, 4.467], [-7.664, -0.0, 4.465], [-5.11, -0.003, 4.47], [-2.555, 6.316, 5.743], [-7.666, 2.704, 5.744], [-2.553, 2.703, 5.749], [-5.111, 2.707, 5.745], [-7.666, 6.32, 5.746], [-3.83, 5.416, 5.744], [-5.111, 6.313, 5.749], [-6.387, 1.801, 5.75], [-1.275, 1.802, 5.742], [-1.275, 5.416, 5.746], [-6.39, 5.416, 5.74], [-3.832, 1.802, 5.744], [-2.556, -0.007, 6.993], [-7.658, 3.612, 6.995], [-5.107, -0.003, 6.998], [-5.112, 3.617, 6.994], [-2.558, 3.616, 6.997], [-0.005, 0.002, 6.993], [-6.388, 0.891, 7.028], [-3.836, 4.515, 7.024], [-1.285, 0.897, 7.019], [-1.274, 4.511, 7.028], [-3.83, 0.895, 7.022], [-6.387, 4.518, 7.021], [-5.105, 6.288, 8.329], [0.002, 2.672, 8.33], [-2.551, 2.674, 8.328], [-5.11, 2.676, 8.33], [-3.831, 1.799, 8.332], [-1.275, 1.799, 8.326], [-2.553, 6.292, 8.335], [-6.385, 1.798, 8.333], [-6.385, 5.416, 8.332], [0.003, 6.295, 8.33], [-3.828, 5.414, 8.332], [-1.275, 5.411, 8.343], [-2.552, 0.183, 9.341], [-5.107, 3.793, 9.341], [0.005, 3.782, 9.348], [-5.108, 0.171, 9.349], [0.002, 0.181, 9.346], [-2.551, 3.776, 9.358], [-6.384, 0.834, 9.57], [-3.83, 0.834, 9.571], [-1.277, 0.842, 9.567], [-6.384, 4.45, 9.569], [-3.828, 4.446, 9.568], [-1.272, 4.436, 9.576], [-2.869, 2.683, 12.516], [-4.811, 6.295, 12.518], [-0.955, 6.28, 12.538], [-6.736, 2.664, 12.538], [-4.805, 3.954, 13.919], [-2.884, 0.346, 13.922], [-6.72, 0.337, 13.948], [-0.97, 3.954, 13.951], [-2.899, 5.237, 15.315], [-4.798, 1.621, 15.316], [-6.71, 5.224, 15.331], [-0.975, 1.613, 15.331], [-2.888, 3.027, 18.226], [-0.972, 6.637, 18.226], [-6.721, 3.025, 18.227], [-4.805, 6.64, 18.228], [-4.806, 4.294, 19.631], [-2.889, 0.682, 19.629], [-0.973, 4.295, 19.631], [-6.722, 0.682, 19.631], [-2.89, 5.565, 21.037], [-0.974, 1.951, 21.039], [-6.722, 5.562, 21.037], [-4.805, 1.948, 21.037]]}, "structure_relaxed_in_r2scan": {"lattice_angstrom": [[0.0, 7.227, 0.0], [-7.665, 0.0, 0.0], [-0.67, 1.551, 39.789]], "species": ["Te", "Te", "Te", "Te", "Pt", "Pt", "Pt", "Pt", "Te", "Te", "Te", "Te", "N", "N", "N", "N", "N", "N", "B", "B", "B", "B", "B", "B", "B", "N", "B", "B", "B", "N", "N", "B", "B", "N", "N", "N", "N", "N", "N", "N", "N", "N", "B", "B", "B", "B", "B", "B", "B", "B", "B", "B", "N", "N", "B", "B", "N", "N", "N", "N", "B", "N", "B", "N", "B", "B", "B", "N", "N", "N", "N", "B", "N", "N", "N", "N", "N", "N", "B", "B", "B", "B", "B", "B", "N", "N", "N", "N", "N", "N", "B", "B", "B", "B", "B", "B", "N", "N", "N", "N", "N", "N", "B", "B", "B", "B", "B", "B", "N", "N", "N", "N", "N", "N", "B", "B", "B", "B", "B", "B", "N", "N", "N", "N", "N", "N", "B", "B", "B", "B", "B", "B", "N", "N", "N", "N", "N", "N", "B", "B", "B", "B", "B", "B", "N", "N", "N", "N", "N", "N", "B", "B", "B", "B", "B", "B", "N", "N", "N", "N", "N", "B", "N", "B", "B", "B", "B", "B", "B", "B", "B", "B", "B", "B", "N", "N", "N", "N", "N", "N", "N", "N", "N", "N", "B", "B", "N", "B", "B", "N", "B", "B", "B", "B", "B", "B", "B", "B", "N", "N", "N", "N", "N", "N", "Te", "Te", "Te", "Te", "Pt", "Pt", "Pt", "Pt", "Te", "Te", "Te", "Te", "Te", "Te", "Te", "Te", "Pt", "Pt", "Pt", "Pt", "Te", "Te", "Te", "Te"], "cartesian_positions_angstrom": [[-0.286, 5.61, -15.443], [-2.221, 1.996, -15.442], [-4.137, 5.6, -15.427], [-6.033, 1.987, -15.428], [-2.209, 6.867, -14.066], [-0.298, 3.254, -14.068], [-6.047, 6.864, -14.04], [-4.125, 3.252, -14.039], [-0.31, 0.915, -12.67], [-2.196, 4.528, -12.668], [-4.115, 0.901, -12.655], [-6.058, 4.515, -12.654], [-5.109, 6.267, -9.561], [-5.112, 2.653, -9.561], [-2.555, 2.651, -9.565], [-7.664, 2.656, -9.557], [-7.667, 6.264, -9.565], [-2.557, 6.269, -9.557], [-3.833, 1.982, -9.368], [-1.277, 1.986, -9.359], [-6.388, 5.596, -9.367], [-3.833, 5.602, -9.352], [-1.279, 5.598, -9.36], [-6.388, 1.989, -9.352], [-5.11, 0.008, -8.348], [-3.833, 4.497, -8.327], [-2.555, 3.62, -8.349], [-5.112, 3.621, -8.348], [-7.666, 0.007, -8.349], [-6.389, 0.884, -8.326], [-6.387, 4.501, -8.325], [-2.556, 0.011, -8.347], [-7.664, 3.624, -8.347], [-3.834, 0.888, -8.326], [-1.277, 0.886, -8.326], [-1.279, 4.498, -8.326], [-5.111, 2.714, -7.014], [-7.666, 6.327, -7.015], [-5.11, 6.326, -7.015], [-2.555, 6.327, -7.014], [-7.666, 2.714, -7.014], [-2.555, 2.713, -7.015], [-6.388, 1.814, -7.002], [-3.833, 5.427, -7.003], [-6.388, 5.427, -7.004], [-1.278, 1.813, -7.004], [-1.278, 5.426, -7.003], [-3.833, 1.814, -7.004], [-7.667, -0.002, -5.744], [-5.111, 3.611, -5.744], [-2.556, -0.003, -5.744], [-7.665, 3.611, -5.744], [-6.388, 0.9, -5.745], [-1.278, 4.514, -5.744], [-2.556, 3.612, -5.745], [-5.11, -0.002, -5.744], [-6.388, 4.515, -5.745], [-1.279, 0.901, -5.745], [-3.833, 0.901, -5.745], [-3.833, 4.515, -5.745], [-1.277, 5.421, -4.466], [-2.555, 6.323, -4.467], [-6.387, 1.808, -4.466], [-7.664, 6.323, -4.467], [-3.832, 1.808, -4.466], [-3.833, 5.422, -4.466], [-6.388, 5.421, -4.466], [-5.109, 2.71, -4.467], [-0.001, 2.709, -4.466], [-2.556, 2.71, -4.468], [-5.11, 6.323, -4.467], [-1.278, 1.808, -4.466], [-1.278, 4.517, -3.194], [-1.278, 0.903, -3.194], [-6.387, 4.517, -3.194], [-6.387, 0.903, -3.194], [-3.832, 4.517, -3.194], [-3.832, 0.903, -3.194], [0.0, 0.0, -3.194], [0.0, 3.613, -3.194], [-5.11, 0.0, -3.194], [-5.11, 3.613, -3.194], [-2.555, 0.0, -3.194], [-2.555, 3.613, -3.194], [0.0, 6.323, -1.916], [0.0, 2.71, -1.916], [-5.11, 6.323, -1.916], [-5.11, 2.71, -1.916], [-2.555, 6.323, -1.916], [-2.555, 2.71, -1.916], [-6.387, 1.807, -1.916], [-6.387, 5.42, -1.916], [-3.832, 1.807, -1.916], [-3.832, 5.42, -1.916], [-1.278, 1.807, -1.916], [-1.278, 5.42, -1.916], [-6.387, 0.903, -0.639], [-6.387, 4.517, -0.639], [-3.832, 0.903, -0.639], [-3.832, 4.517, -0.639], [-1.278, 0.903, -0.639], [-1.278, 4.517, -0.639], [-5.11, 3.613, -0.639], [-5.11, 7.227, -0.639], [-2.555, 3.613, -0.639], [-2.555, 7.227, -0.639], [0.0, 3.613, -0.639], [0.0, 7.227, -0.639], [-5.11, 2.71, 0.639], [-5.11, 6.323, 0.639], [-2.555, 2.71, 0.639], [-2.555, 6.323, 0.639], [-7.665, 2.71, 0.639], [-7.665, 6.323, 0.639], [-3.832, 5.42, 0.639], [-3.832, 1.807, 0.639], [-1.278, 5.42, 0.639], [-1.278, 1.807, 0.639], [-6.387, 5.42, 0.639], [-6.387, 1.807, 0.639], [-3.832, 4.517, 1.916], [-3.832, 0.903, 1.916], [-1.278, 4.517, 1.916], [-1.278, 0.903, 1.916], [-6.387, 4.517, 1.916], [-6.387, 0.903, 1.916], [-2.555, 0.0, 1.916], [-2.555, 3.613, 1.916], [0.0, 0.0, 1.916], [0.0, 3.613, 1.916], [-5.11, 0.0, 1.916], [-5.11, 3.613, 1.916], [-2.555, 6.323, 3.194], [-2.555, 2.71, 3.194], [0.0, 6.323, 3.194], [0.0, 2.71, 3.194], [-5.11, 6.323, 3.194], [-5.11, 2.71, 3.194], [-1.278, 1.807, 3.194], [-1.278, 5.42, 3.194], [-6.387, 1.807, 3.194], [-6.387, 5.42, 3.194], [-3.832, 1.807, 3.194], [-3.832, 5.42, 3.194], [-6.386, 0.903, 4.468], [-1.277, 4.516, 4.468], [-3.832, 0.903, 4.467], [-6.387, 4.516, 4.467], [-3.832, 4.516, 4.467], [-1.276, 0.903, 4.467], [-7.664, 3.614, 4.466], [-5.109, 3.614, 4.466], [-2.554, 0.002, 4.465], [-2.554, 3.614, 4.466], [-7.664, 0.002, 4.466], [-5.109, 0.001, 4.466], [-2.554, 6.321, 5.743], [-7.665, 2.708, 5.744], [-2.554, 2.708, 5.745], [-5.109, 2.708, 5.745], [-7.663, 6.322, 5.744], [-3.832, 5.417, 5.745], [-5.109, 6.321, 5.743], [-6.387, 1.805, 5.744], [-1.277, 1.803, 5.745], [-1.276, 5.419, 5.744], [-6.386, 5.417, 5.745], [-3.831, 1.805, 5.744], [-2.555, 0.005, 7.002], [-7.665, 3.619, 7.003], [-5.109, 0.005, 7.004], [-5.11, 3.619, 7.003], [-2.554, 3.619, 7.005], [0.002, 0.006, 7.004], [-6.385, 0.906, 7.014], [-3.831, 4.518, 7.014], [-1.277, 0.904, 7.014], [-1.277, 4.52, 7.014], [-3.832, 0.906, 7.014], [-6.387, 4.519, 7.014], [-5.109, 6.306, 8.324], [0.001, 2.692, 8.326], [-2.556, 2.692, 8.325], [-5.111, 2.69, 8.326], [-3.832, 1.813, 8.347], [-1.278, 1.816, 8.345], [-2.554, 6.304, 8.326], [-6.388, 1.811, 8.348], [-6.386, 5.429, 8.346], [-0.001, 6.304, 8.326], [-3.833, 5.427, 8.347], [-1.277, 5.424, 8.348], [-2.555, 0.183, 9.351], [-5.11, 3.796, 9.351], [0.002, 3.791, 9.36], [-5.109, 0.172, 9.369], [-0.001, 0.178, 9.359], [-2.555, 3.786, 9.369], [-6.388, 0.842, 9.563], [-3.831, 0.847, 9.56], [-1.279, 0.849, 9.556], [-6.386, 4.463, 9.556], [-3.834, 4.46, 9.56], [-1.276, 4.454, 9.562], [-2.869, 2.667, 12.56], [-4.821, 6.282, 12.559], [-0.953, 6.256, 12.584], [-6.74, 2.644, 12.584], [-4.806, 3.927, 13.941], [-2.886, 0.313, 13.943], [-6.722, 0.307, 13.982], [-0.97, 3.92, 13.984], [-2.901, 5.2, 15.327], [-4.792, 1.587, 15.326], [-6.708, 5.183, 15.348], [-0.982, 1.569, 15.349], [-2.888, 3.075, 18.335], [-0.971, 6.684, 18.333], [-6.721, 3.07, 18.336], [-4.806, 6.688, 18.338], [-4.806, 4.334, 19.719], [-2.889, 0.722, 19.717], [-0.972, 4.334, 19.719], [-6.721, 0.719, 19.722], [-2.888, 5.6, 21.108], [-0.974, 1.987, 21.113], [-6.722, 5.598, 21.113], [-4.803, 1.985, 21.108]]}}], "run_times": ["structure search with the learned potential PET-MAD (228 atoms): 1,240 s on 16 vCPUs (AMD EPYC).", "r²SCAN relaxation in our DFT code (228 atoms): 199 s on 16 vCPUs (AMD EPYC).", "r²SCAN single point in our DFT code (228 atoms): 1,109 s on 16 vCPUs (AMD EPYC)."]}